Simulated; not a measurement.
{"formula": "C11H7N", "space_group": "P2_1", "property": "effective masses", "method": {"name": "r²SCAN+rVV10 without spin–orbit coupling or phonons, as the bare bands' conductivity masses, averaged over each edge's carriers at 300 K", "program": "The DFT code and BoltzTraP2 26.3.1"}, "notes": ["A carrier's mass is the harmonic mean over directions.", "The distance to the next band is the least at one k-point, among the states within 0.1 eV of the edge.", "Values are capped at 50 mₑ. A heavier mass is only rough, and the interpolation's noise can make it far too light.", "Coordinates of k are in the reciprocal axes of the conventional cell.", "The remaining notes are on the crystal's structure and ground state.", "In a crystal of molecules, the gap in r²SCAN+rVV10 was typically 35 to 45% narrower than by G₀W₀ in our tests."], "values": {"electron_mass_mₑ": 4.0, "electron_masses_by_direction_mₑ": {"along a": 2.2, "along b": 6.0, "normal to the ab plane": 8.2}, "electron_density_of_states_mass_mₑ": 3.8, "effective_density_of_conduction_states_at_300_K_per_cm3": 1.8e+20, "conduction_bottom_at": "zone-boundary point k = (0, 0, 0.5)", "distance_to_the_next_conduction_band_eV": 0.0, "hole_mass_mₑ": 3.0, "hole_masses_by_direction_mₑ": {"at 2° from the normal to the bc plane": 1.4, "at 2° from c": 3.7, "along b": "over 50"}, "hole_density_of_states_mass_mₑ": 4.9, "effective_density_of_valence_states_at_300_K_per_cm3": 2.7e+20, "valence_top_at": "Γ", "distance_to_the_next_valence_band_eV": 0.0}, "structure": {"cell": {"a": 3.836, "b": 13.441, "c": 7.294, "beta": 100.04}, "sites": [["C", "2a", -0.0007, 0, 0.2441], ["C", "2a", 0.0345, 0.5451, 0.0794], ["C", "2a", 0.0304, 0.1117, 0.7826], ["C", "2a", 0.0834, 0.0665, 0.1067], ["C", "2a", 0.211, 0.1988, 0.831], ["C", "2a", 0.2764, 0.1554, 0.162], ["C", "2a", 0.3389, 0.2224, 0.0195], ["C", "2a", 0.3552, 0.8334, 0.7446], ["C", "2a", 0.4037, 0.1794, 0.3498], ["C", "2a", 0.4175, 0.7669, 0.6047], ["C", "2a", 0.4723, 0.8113, 0.9287], ["H", "2a", 0.0666, 0.5937, 0.3622], ["H", "2a", 0.1821, 0.4773, 0.1175], ["H", "2a", 0.2104, 0.9012, 0.7034], ["H", "2a", 0.2564, 0.2516, 0.7251], ["H", "2a", 0.3204, 0.7863, 0.4607], ["H", "2a", 0.358, 0.1278, 0.4574], ["H", "2a", 0.4229, 0.8614, 0.0383], ["N", "2a", 0.0775, 0.4465, 0.6448]], "relaxed_in": "r²SCAN+rVV10", "starting_structure": "a measured one from the Crystallography Open Database"}, "ground_state": {"method": "r²SCAN+rVV10", "program": "dft", "energy_above_hull_meV_per_atom": 208, "magnetic_order": "none"}, "notes_on_the_results": {"notes": ["Holes, whose edge lies at Γ: 1.41 mₑ at 2° from the normal to the bc plane, 3.70 at 2° from c and 150 along b, with a harmonic mean of 3.04. Their density-of-states mass, with all bands and valleys, is 4.92 mₑ. At the edge's own wavevector, the next band lies 0.01 eV lower. Among the states within 0.1 eV of the edge, that vertical distance falls to zero."], "on_the_method": {"known_error": "We have no test on crystals of molecules or on bands as narrow as its electrons' and holes', whose masses depend strongly on the functional, and whose real carriers often hop as small polarons."}}, "run_times": {"this_property": ["r²SCAN+rVV10 single point with band energies, 5 runs (38 atoms, 24 k-points): from 18 s (bands at 62 k-points) to 75 s (bands at 320 k-points) on 16 vCPUs (Intel Xeon), summing to 3.4 min.", "BoltzTraP2, band interpolation and Boltzmann transport (38 atoms, 4 bands, 257 irreducible k-points): 3 s on 4 vCPUs (AMD EPYC).", "Together these used 55 vCPU-minutes."]}}